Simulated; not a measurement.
{"fragment": "Rh(C2H4)(PF3)2", "formula": "RhP2C2H4F6", "face": "Rh(111)", "about": "Part of a network of reactions for the thermal atomic layer deposition of Rh on itself. The slab was cut from the crystal at rev-vdW-DF2's lattice (a = 3.811 Å), and is 6.6 Å thick, with its lowest 50% of atoms held. In rev-vdW-DF2's tests of this slab with Cl, CO and an adatom, a finer k-mesh than the energies' moved an energy of adsorption by up to 0.01 eV (0.6%), a wider cell (where the site was the same) by 0.04 eV (2.1%), and more held layers by 0.06 eV (3.0%), where the percentages are of those energies' mean size. The clean slab has no moment in rev-vdW-DF2, but r²SCAN+rVV10 has a magnetic state that is 3 meV an atom lower, which isn't used.", "method": "Plane-wave PAW DFT. rev-vdW-DF2 made the structures and vibrations, from starts that learned potentials proposed, and r²SCAN+rVV10, optB88-vdW and RPBE are single points on those structures. optB88-vdW is close kin to rev-vdW-DF2, so their agreement shows little, and RPBE has no dispersion, so it binds large fragments too weakly. A star marks what is adsorbed. Each fragment is alone in its cell on a clean face, where a film that grows is crowded and rough. Energies are electronic, with no zero-point energy unless they say so. The slab is Rh100, with its lowest 50 atoms held, in a cell of 1.57 nm² by 25 Å, with a dipole correction. Its k-mesh is 2×2 shifted for structures and 3×3 for energies, which are extrapolated from a Gaussian smearing of 0.2 eV. Each energy had a search for lower electronic states. rev-vdW-DF2's also tested for a magnet, and the other methods have spin only where it found one. Free molecules and solids were relaxed in rev-vdW-DF2 too, in cells and meshes of their own, and each method has one cutoff for them and the slab. Atoms count as bonded within 1.22 times the sum of their covalent radii plus 0.1 Å, and hollows of different stacking aren't told apart. Wavenumbers are with the slab held still, so by the reduced mass the stretch of a bond to one of its atoms is too low, by up to about half where that atom is much the lighter.", "search": "The learned potential PET-MAD relaxed 112 starts, which were made by docking it at random sites. It then tried 96 changes to the lowest. Another learned potential relaxed 144 more starts. DFT relaxed 4 of the proposed structures.", "known_errors": ["Against 9 binding energies of H, O and small molecules on Ru, Rh and Ir, derived from measurements, the mean absolute error was 0.33 eV (29% of the mean size) in rev-vdW-DF2, 0.49 (43%) in r²SCAN+rVV10, 0.33 (29%) in optB88-vdW and 0.29 (25%) in RPBE. In rev-vdW-DF2, all of them were too strong. RPBE's error is mostly that of NH₃ and two alkanes, which it binds too weakly or not at all. In rev-vdW-DF2, 7 differences between them of over 0.2 eV (0.61 on average) were 25% off, and 100% had the right sign. So rev-vdW-DF2 missed our pass mark (0.2 eV and 25%, with differences under 50% off and 85% right in sign). Trends between faces are barely tested. No measured case had a halogen, a precursor or a large ligand, or was on Mo or a compound.", "In all 26 whole reactions that were checked against tabulated enthalpies (of metal halides, carbonyls and RuO₄), all four methods put the way from the gaseous precursor to the film too far uphill, by a mean 1.6 to 1.9 eV a molecule (47% to 57% of the mean size). Their spread doesn't show this error, and how it's shared among the steps is unknown.", "A random 75 early fragments were searched again, about three times as hard and from another seed. In rev-vdW-DF2 that found a state over 0.1 eV lower (3% of a mean formation energy) in 6 of them, by at most 0.8 eV. The larger ones among them had had about 50 to 65 starts on PET-MAD, where later ones have 112."], "first_starts_that_became_something_else_on_PET-MAD": {"Rh(C2H4)(PF2)(PF3)* + F*": 15, "Rh(C2H4)(PF2)F(PF3)*": 13, "Rh(C2H4)(PF3)* + PF3*": 6, "Rh(C2H4)(PF2)* + PF3* + F*": 5, "others": 16}, "formation_energy_eV": {"reaction": "Rh(solid) + 2 CH4(g) + 6 HF(g) + 2 PH3(g) → Rh(C2H4)(PF3)2* + 8 H2(g)", "rev-vdW-DF2": -3.64, "r²SCAN+rVV10": -4.51, "optB88-vdW": -4.01, "RPBE": -0.82, "range": "3.69 eV, 114% of their mean size (0.87 eV without RPBE)", "signs": "agree"}, "in_rev-vdW-DF2": {"bonded": "Rh to 3 Rh; P to 1 Rh (×2)", "bonds_to_the_slab_Å": {"Rh1–Rh(s)": [2.44, 2.76, 2.77], "P9–Rh(s)": [2.25], "P13–Rh(s)": [2.27]}, "own_bonds_Å": {"Rh1–C2": 2.15, "Rh1–C5": 2.15, "C2–C5": 1.4, "Rh1–P9": 2.43, "F8–P9": 1.64, "P9–F10": 1.6, "P9–F11": 1.59, "Rh1–P13": 2.39, "F12–P13": 1.61, "P13–F14": 1.64, "P13–F15": 1.59}, "bader_charge_e": -0.1, "bader_charges_e": {"Rh1": 0.13, "C2": -0.1, "C5": -0.1, "F8": -0.8, "P9": 2.27, "F10": -0.78, "F11": -0.8, "F12": -0.78, "P13": 2.27, "F14": -0.79, "F15": -0.8}, "work_function_eV": {"clean": 5.42, "with_it": 5.41}, "d_band_centre_of_the_bonded_atoms_when_clean_eV": -1.77, "largest_move_of_a_slab_atom_Å": 0.24, "wavenumbers_cm-1": "23 28 42 57 57 101 103 108 124 127 132 159 164 185 194 198 206 242 313 323 372 374 377 439 485 497 619 638 649 732 771 782 784 790 888 933 942 1182 1212 1405 1481 3004 3009 3088 3108", "poses_and_their_eV_above_it_on_the_structures_mesh": [["Rh to 3 Rh; P to 1 Rh (×2)", 0.0], ["Rh to 3 Rh; P to 1 Rh", 0.06], ["Rh to 3 Rh; C to 2 Rh; H to 1 Rh; P to 1 Rh", 0.11], ["Rh to 3 Rh", 0.18]], "structure_Å": "Rh1 0.00 0.00 2.21; C2 0.72 -1.50 3.57; H3 1.27 -2.24 2.98; H4 1.30 -1.03 4.38; C5 -0.68 -1.50 3.59; H6 -1.22 -1.02 4.42; H7 -1.25 -2.24 3.02; F8 -3.00 2.67 2.49; P9 -1.99 1.39 2.41; F10 -1.33 1.85 3.80; F11 -3.06 0.36 2.99; F12 1.31 1.76 3.87; P13 1.92 1.40 2.42; F14 2.80 2.78 2.50; F15 3.10 0.46 2.92; Rh(s) -0.02 -1.05 0.01; Rh(s) -1.41 1.34 0.24; Rh(s) 1.37 1.34 0.22"}, "run_times": ["a search for a fragment's poses with the learned potential PET-MAD (115 atoms): 1,353 s on 16 vCPUs (AMD EPYC).", "relaxations with a learned potential, and not DFT (115 atoms): 41 s on one shared H100.", "rev-vdW-DF2 relaxation of a slab, 5 runs (100 to 115 atoms): 59 to 1,220 s each on 16 vCPUs (AMD EPYC, Intel Xeon).", "rev-vdW-DF2 single point on a slab, with a search for lower electronic states, 4 runs (100 to 115 atoms): 37 to 2,605 s each on 16 vCPUs (AMD EPYC, Intel Xeon).", "r²SCAN+rVV10 single point on a slab, with a search for lower electronic states, 2 runs (100 to 115 atoms): 352 to 1,181 s each on 16 vCPUs (AMD EPYC, Intel Xeon).", "optB88-vdW single point on a slab, with a search for lower electronic states, 2 runs (100 to 115 atoms): 75 to 161 s each on 16 vCPUs (AMD EPYC).", "RPBE single point on a slab, with a search for lower electronic states, 2 runs (100 to 115 atoms): 57 to 139 s each on 16 vCPUs (AMD EPYC, Intel Xeon).", "rev-vdW-DF2 force constants of an adsorbate by finite differences in the DFT code, 3 runs (115 atoms): 1,040 to 3,166 s each on 16 vCPUs (AMD EPYC, Intel Xeon)."]}